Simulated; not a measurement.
{"series": "Ions by the loss of X from AsClX, in the gas", "what_changes": "the ligand X", "about": "These values are gathered from the members' own records, and the series may have further members that aren't given here. A pair of members is compared in the methods that have both. The methods disagree on it if two put it in opposite orders, each by more than any stated margin, and it's otherwise too close to tell if one is within that margin. Signs are counted likewise. A percentage is null where the mean size is within the margin. Agreement between methods doesn't show that they're right.", "quantities": [{"quantity": "the threshold at 0 K of dissociative attachment, with the electron on what is lost, in eV", "methods_and_checks": ["A threshold is the least energy that an electron has to bring for the parts at rest, with no barrier or resonance calculated, and a negative one means that the step gives out energy. Single points in PySCF, in a triple-zeta basis with diffuse functions (quadruple zeta for CCSD(T)), on ωB97X-D3(BJ) structures, with a shared spin–orbit shift and, unless the value is vertical, zero-point energy. A member may never have been made. Each ion has the lowest form that any start reached. Other isomers weren't searched for, and may lie lower. Thresholds of attachment aren't checked against measurements."], "members": [{"member": "e⁻ + AsFCl → AsCl + F⁻ (X = F)", "ωB97M-V": 1.05, "PBE0-D3(BJ)": 1.06, "r²SCAN-D4": 1.11, "B2GP-PLYP-D3(BJ)": 0.97, "CCSD(T)": 0.99}, {"member": "e⁻ + AsCl2 → AsCl + Cl⁻ (X = Cl)", "ωB97M-V": -0.41, "PBE0-D3(BJ)": -0.31, "r²SCAN-D4": -0.33, "B2GP-PLYP-D3(BJ)": -0.41, "CCSD(T)": -0.46}, {"member": "e⁻ + AsClBr → AsCl + Br⁻ (X = Br)", "ωB97M-V": -0.69, "PBE0-D3(BJ)": -0.57, "r²SCAN-D4": -0.59, "B2GP-PLYP-D3(BJ)": -0.65, "CCSD(T)": -0.75}], "agreement": {"margin": 0.05, "all methods": {"on_each_member's_sign": {"agree": 3, "disagree": 0}, "on_each_pair's_order": {"agree": 3, "disagree": 0}}, "PBE0-D3(BJ) against ωB97M-V": {"on_each_member's_sign": {"agree": 3, "disagree": 0}, "on_each_pair's_order": {"agree": 3, "disagree": 0}, "mean_difference": 0.0767, "mean_absolute_difference_as_percent_of_the_mean_size": 10.7, "mean_absolute_difference_in_changes_between_members_as_percent_of_their_mean_size": 6.3}, "r²SCAN-D4 against ωB97M-V": {"on_each_member's_sign": {"agree": 3, "disagree": 0}, "on_each_pair's_order": {"agree": 3, "disagree": 0}, "mean_difference": 0.08, "mean_absolute_difference_as_percent_of_the_mean_size": 11.2, "mean_absolute_difference_in_changes_between_members_as_percent_of_their_mean_size": 2.3}, "B2GP-PLYP-D3(BJ) against ωB97M-V": {"on_each_member's_sign": {"agree": 3, "disagree": 0}, "on_each_pair's_order": {"agree": 3, "disagree": 0}, "mean_difference": -0.0133, "mean_absolute_difference_as_percent_of_the_mean_size": 5.6, "mean_absolute_difference_in_changes_between_members_as_percent_of_their_mean_size": 6.9}, "CCSD(T) against ωB97M-V": {"on_each_member's_sign": {"agree": 3, "disagree": 0}, "on_each_pair's_order": {"agree": 3, "disagree": 0}, "mean_difference": -0.0567, "mean_absolute_difference_as_percent_of_the_mean_size": 7.9, "mean_absolute_difference_in_changes_between_members_as_percent_of_their_mean_size": 0.6}}}, {"quantity": "the threshold at 0 K of dissociative ionisation, in eV", "methods_and_checks": ["A threshold is the least energy that an electron has to bring for the parts at rest, with no barrier or resonance calculated, and a negative one means that the step gives out energy. Single points in PySCF, in a triple-zeta basis with diffuse functions (quadruple zeta for CCSD(T)), on ωB97X-D3(BJ) structures, with a shared spin–orbit shift and, unless the value is vertical, zero-point energy. A member may never have been made. Each ion has the lowest form that any start reached. Other isomers weren't searched for, and may lie lower. The check that follows covers only the members that are marked as within it. On 16 measured thresholds of dissociative ionisation (of halomethanes, three hydrides and three carbonyls), ωB97M-V is off by a mean of 0.25 eV (2.1%), which passes the limit of 3% that was set beforehand, as do its trends."], "members": [{"member": "e⁻ + AsFCl → AsCl⁺ + F + 2 e⁻ (X = F)", "ωB97M-V": 13.25, "PBE0-D3(BJ)": 13.28, "r²SCAN-D4": 13.45, "B2GP-PLYP-D3(BJ)": 13.24, "CCSD(T)": 13.29}, {"member": "e⁻ + AsCl2 → AsCl⁺ + Cl + 2 e⁻ (X = Cl)", "ωB97M-V": 12.05, "PBE0-D3(BJ)": 12.2, "r²SCAN-D4": 12.29, "B2GP-PLYP-D3(BJ)": 12.01, "CCSD(T)": 12.02}, {"member": "e⁻ + AsClBr → AsCl⁺ + Br + 2 e⁻ (X = Br)", "ωB97M-V": 11.41, "PBE0-D3(BJ)": 11.69, "r²SCAN-D4": 11.78, "B2GP-PLYP-D3(BJ)": 11.5, "CCSD(T)": 11.46}], "agreement": {"margin": 0.05, "all methods": {"on_each_member's_sign": {"agree": 3, "disagree": 0}, "on_each_pair's_order": {"agree": 3, "disagree": 0}}, "PBE0-D3(BJ) against ωB97M-V": {"on_each_member's_sign": {"agree": 3, "disagree": 0}, "on_each_pair's_order": {"agree": 3, "disagree": 0}, "mean_difference": 0.153, "mean_absolute_difference_as_percent_of_the_mean_size": 1.3, "mean_absolute_difference_in_changes_between_members_as_percent_of_their_mean_size": 13.6}, "r²SCAN-D4 against ωB97M-V": {"on_each_member's_sign": {"agree": 3, "disagree": 0}, "on_each_pair's_order": {"agree": 3, "disagree": 0}, "mean_difference": 0.27, "mean_absolute_difference_as_percent_of_the_mean_size": 2.2, "mean_absolute_difference_in_changes_between_members_as_percent_of_their_mean_size": 9.2}, "B2GP-PLYP-D3(BJ) against ωB97M-V": {"on_each_member's_sign": {"agree": 3, "disagree": 0}, "on_each_pair's_order": {"agree": 3, "disagree": 0}, "mean_difference": 0.0133, "mean_absolute_difference_as_percent_of_the_mean_size": 0.4, "mean_absolute_difference_in_changes_between_members_as_percent_of_their_mean_size": 7.1}, "CCSD(T) against ωB97M-V": {"on_each_member's_sign": {"agree": 3, "disagree": 0}, "on_each_pair's_order": {"agree": 3, "disagree": 0}, "mean_difference": 0.02, "mean_absolute_difference_as_percent_of_the_mean_size": 0.3, "mean_absolute_difference_in_changes_between_members_as_percent_of_their_mean_size": 4.3}}}, {"quantity": "the threshold at 0 K of dissociative attachment, with the electron on what remains, in eV", "methods_and_checks": ["A threshold is the least energy that an electron has to bring for the parts at rest, with no barrier or resonance calculated, and a negative one means that the step gives out energy. Single points in PySCF, in a triple-zeta basis with diffuse functions (quadruple zeta for CCSD(T)), on ωB97X-D3(BJ) structures, with a shared spin–orbit shift and, unless the value is vertical, zero-point energy. A member may never have been made. Each ion has the lowest form that any start reached. Other isomers weren't searched for, and may lie lower. Thresholds of attachment aren't checked against measurements."], "members": [{"member": "e⁻ + AsFCl → AsCl⁻ + F (X = F)", "ωB97M-V": 3.07, "PBE0-D3(BJ)": 3.03, "r²SCAN-D4": 3.16, "B2GP-PLYP-D3(BJ)": 3.09, "CCSD(T)": 3.04}, {"member": "e⁻ + AsCl2 → AsCl⁻ + Cl (X = Cl)", "ωB97M-V": 1.86, "PBE0-D3(BJ)": 1.96, "r²SCAN-D4": 2.0, "B2GP-PLYP-D3(BJ)": 1.86, "CCSD(T)": 1.78}, {"member": "e⁻ + AsClBr → AsCl⁻ + Br (X = Br)", "ωB97M-V": 1.23, "PBE0-D3(BJ)": 1.45, "r²SCAN-D4": 1.5, "B2GP-PLYP-D3(BJ)": 1.35, "CCSD(T)": 1.22}], "agreement": {"margin": 0.05, "all methods": {"on_each_member's_sign": {"agree": 3, "disagree": 0}, "on_each_pair's_order": {"agree": 3, "disagree": 0}}, "PBE0-D3(BJ) against ωB97M-V": {"on_each_member's_sign": {"agree": 3, "disagree": 0}, "on_each_pair's_order": {"agree": 3, "disagree": 0}, "mean_difference": 0.0933, "mean_absolute_difference_as_percent_of_the_mean_size": 5.8, "mean_absolute_difference_in_changes_between_members_as_percent_of_their_mean_size": 14.1}, "r²SCAN-D4 against ωB97M-V": {"on_each_member's_sign": {"agree": 3, "disagree": 0}, "on_each_pair's_order": {"agree": 3, "disagree": 0}, "mean_difference": 0.167, "mean_absolute_difference_as_percent_of_the_mean_size": 8.1, "mean_absolute_difference_in_changes_between_members_as_percent_of_their_mean_size": 9.8}, "B2GP-PLYP-D3(BJ) against ωB97M-V": {"on_each_member's_sign": {"agree": 3, "disagree": 0}, "on_each_pair's_order": {"agree": 3, "disagree": 0}, "mean_difference": 0.0467, "mean_absolute_difference_as_percent_of_the_mean_size": 2.3, "mean_absolute_difference_in_changes_between_members_as_percent_of_their_mean_size": 6.5}, "CCSD(T) against ωB97M-V": {"on_each_member's_sign": {"agree": 3, "disagree": 0}, "on_each_pair's_order": {"agree": 3, "disagree": 0}, "mean_difference": -0.04, "mean_absolute_difference_as_percent_of_the_mean_size": 1.9, "mean_absolute_difference_in_changes_between_members_as_percent_of_their_mean_size": 3.8}}}]}